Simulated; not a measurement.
{"property": "XPS core-level shifts at a defect", "host": "bulk 2H-WS₂", "formula": "WS2", "space_group": "P6_3/mmc", "defect": "Ti on a site of W", "symbol": "Ti_W(-2)", "charge": -2, "series": ["Core-level shifts of the host's atoms around a guest on a site of W in bulk 2H-WS₂"], "method": "Every value is calculated by DFT, and not measured, in the plane-wave PAW program VASP 6.6.1. The cell has 120 sites, on the measured lattice (Schutte et al., Journal of Solid State Chemistry, 1987, doi:10.1016/0022-4596(87)90057-0), with one mean-value k-point, a cutoff of 320 eV and the PAW files S_GW, Ti_sv and W_sv. The start is the lowest state of this charge in an earlier search of many sites, shapes and spins, in r²SCAN and HSE06. Its relaxation is in the meta-GGA r²SCAN, as a closed shell. That state's bonds, charges and core levels are used to choose at most three atoms, within 5.5 Å of the defect. On that structure, r²SCAN, the screened hybrid HSE06 and the GGA PBEsol give each one's binding energy as the difference of two total energies (ΔSCF), without and with a whole core hole. Its electron leaves the cell, the valence electrons relax, and the atoms and the other core electrons are held. The hole has no spin, and there is no spin–orbit coupling. Such an energy holds a constant of the PAW file, so only its shift is given, from a reference in the same supercell. Our own code aligns each cell with the perfect one by its far atoms' core levels, and takes out the potential of a charged defect's images, as Kumagai and Oba's point charges (Phys. Rev. B 89, 195205) in the crystal's calculated static permittivity. Bader charges are from critic2, with the smooth valence density summed in the whole density's basins, so they can differ from all-electron ones. The warm-ups start from neutral atoms' density, which in a charged cell draws a harmless warning from VASP's mixer (BRMIX).", "definitions": "A positive shift is to a higher binding energy. It's that between two peaks of one sample, with one Fermi level, in the limit of few defects. A defect that moves the Fermi level also moves all the peaks together, which isn't counted. A charged defect's own potential is counted, with no screening by free carriers or by a nearby defect of the other sign. The initial-state part is from the Kohn–Sham core level in the ground state, and the screening part is the rest, which is negative where the electrons screen the hole better than at the reference. The final state is the one that an SCF with a closed shell reached, and there are no satellites, widths or intensities. Few atoms lie beside a dilute defect, so a shift doesn't show that its peak could be seen. A small v is a vacancy.", "lab_check": "This method missed its lab check, whose mark was a mean miss of 25%. On 36 shifts of a host's atom with one or two known bonds changed, r²SCAN's mean miss was 0.63 eV, or 56% of the measured shifts' mean size (59% in HSE06 and 52% in PBEsol). Of the 34 that were measured at 0.3 eV or more, it gave 33 the right sign and 1 almost no shift, but it gave the smaller shift of Si–H in silicon the wrong sign. All are lines of O, C, Si, Ge or As, so no metal's line was checked, and none was measured at a lone defect in a bulk crystal. They are of the same bond at a surface, at an interface or in a film, where its strain, screening and charge differ. Our shift was too large in 13 of the 14 where our defect was charged (mostly O–H), and too small in 15 of the 22 where it was neutral. On 6 shifts between two forms of a guest, mostly in heavily doped or implanted samples, r²SCAN's mean miss was 2.55 eV (89%), with every sign right. Most of that miss is from two shifts in SiO₂ between forms of opposite charge, which it made about 2.5 times too large.", "known_error": "In our tests in r²SCAN, a cell about twice as large moved 35 shifts at 16 charged defects by a mean 0.02 eV (1.5% of their mean size) and at most 0.08, and 12 shifts at 6 neutral ones by a mean 0.04 eV (6%) and at most 0.15, at a deep defect in silicon. A cutoff of 600 eV with harder PAW files for the light elements moved 20 shifts by a mean 0.01 eV (0.7%). Like atoms' core levels in the perfect cells differ by up to 0.04 eV, and mostly by under 0.01, so a shift of under 0.1 eV means little. Searching 61 defects again, with three times the random moves, found a lower state at 7 of their 183 stable charges (4%).", "notes": ["Ti's own line isn't given, as this defect is the reference for Ti's other forms in this crystal.", "In our tests on a few gas molecules, the frozen core of this PAW file for S made S 2p shifts about 6% larger than all-electron ΔSCF's in PySCF."], "lines": [{"line": "S 2p", "atom": "S2", "which": "the S whose bonds the defect changes most, or one of several such, which is on or near a site of its own, 2.4 Å from the nearest part of the defect", "neighbours_in_r²SCAN": "1 Ti at 2.40 Å and 2 W at 2.40 Å", "Bader_charge_in_r²SCAN_e": -0.78, "against": "the line of S in the perfect crystal", "shift_eV": {"r²SCAN": -1.48, "HSE06": -1.52, "PBEsol": -1.42}, "agreement_between_methods": "The three methods agree on the sign. They span 0.10 eV, or 7% of their mean size.", "parts_in_r²SCAN_eV": {"initial_state": -1.46, "screening": -0.02}, "alignment_and_images_included_in_r²SCAN_eV": -0.6, "reference_sites_in_r²SCAN": [{"neighbours": "3 W at 2.40 Å", "Bader_charge_e": -0.68}]}, {"line": "W 4f", "atom": "W9", "which": "of the W at and around the defect, the one with the largest initial-state shift, which is on or near a site of its own, 3.2 Å from the nearest part of the defect", "neighbours_in_r²SCAN": "6 S at 2.40 Å", "Bader_charge_in_r²SCAN_e": 1.32, "against": "the line of W in the perfect crystal", "shift_eV": {"r²SCAN": -1.04, "HSE06": -1.08, "PBEsol": -1.0}, "agreement_between_methods": "The three methods agree on the sign. They span 0.08 eV, or 8% of their mean size.", "parts_in_r²SCAN_eV": {"initial_state": -1.02, "screening": -0.02}, "alignment_and_images_included_in_r²SCAN_eV": -0.57, "reference_sites_in_r²SCAN": [{"neighbours": "6 S at 2.40 Å", "Bader_charge_e": 1.36}]}], "structure_in_r²SCAN": {"shape": "One Ti lies on a 6-fold site of W, with 6 S at 2.40 Å.", "largest_force_eV_per_Å": 0.02, "triplet_above_the_closed_shell_at_this_structure_and_k_point_eV": 1.12, "nearest_and_most_shifted_atoms": {"columns": "atom, x, y and z (Å from the defect's middle), Bader charge (e), and initial-state shift (eV; S 2p and W 4f) from its own site in the perfect crystal, or for one of the defect's own atoms from its reference", "rows": ["Ti1 0.000 0.000 0.000 +1.57 –", "S2 0.000 -1.824 1.561 -0.78 -1.46", "S3 -1.580 0.913 1.560 -0.78 -1.46", "S4 0.000 -1.824 -1.561 -0.78 -1.46", "S5 -1.580 0.913 -1.560 -0.77 -1.46", "S6 1.582 0.914 -1.560 -0.78 -1.46", "S7 1.583 0.915 1.560 -0.77 -1.46", "W8 -1.580 -2.741 0.000 +1.32 -1.02", "W9 1.578 -2.742 0.000 +1.32 -1.02", "W10 -1.585 2.739 0.000 +1.33 -1.02", "W11 -3.165 0.004 0.000 +1.32 -1.02", "W12 3.166 0.004 0.000 +1.32 -1.02", "W13 1.587 2.741 0.000 +1.33 -1.02", "S14 -3.148 -1.817 1.562 -0.71 -0.83", "S15 -3.149 -1.817 -1.562 -0.71 -0.83", "S16 3.150 -1.819 -1.561 -0.71 -0.83"]}, "primitive_cell_Å": ["3.1530 0.0000 0.0000", "-1.5765 2.7306 0.0000", "0.0000 0.0000 12.3230"], "supercell_matrix": [[0, -4, 0], [1, 0, 1], [-5, -3, 0]], "nearest_image_Å": 12.6}, "run_times": ["r²SCAN relaxation in VASP, with core levels and a triplet's single point (120 atoms): 602 s on 16 vCPUs (AMD EPYC).", "r²SCAN relaxation of the perfect cell in VASP, with core levels (120 atoms): 368 s on 16 vCPUs (AMD EPYC).", "r²SCAN single point in VASP, and its Bader charges in critic2, 2 runs (120 atoms): 146 to 169 s each on 16 vCPUs (AMD EPYC).", "r²SCAN single points without a core hole and with each, in VASP, from a semilocal warm-up, 3 runs (120 atoms): 343 to 670 s each on 16 vCPUs (AMD EPYC, Intel Xeon).", "HSE06 single point without a core hole, in VASP, from a semilocal warm-up, 2 runs (120 atoms): 841 to 1,018 s each on 16 vCPUs (AMD EPYC).", "HSE06 single point with a core hole, in VASP, from a semilocal warm-up, 4 runs (120 atoms): 912 to 1,473 s each on 16 vCPUs (AMD EPYC, Intel Xeon).", "PBEsol single points without a core hole and with each, in VASP, from a semilocal warm-up, 3 runs (120 atoms): 160 to 372 s each on 16 vCPUs (AMD EPYC, Intel Xeon).", "PBEsol single point without a core hole, in VASP, from a semilocal warm-up (120 atoms): 90 s on 16 vCPUs (Intel Xeon)."]}